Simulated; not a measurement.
{"formula": "La2Cu4GaAl", "space_group": "P-3m1", "property": "optical response and colour of a metal", "method": {"name": "r²SCAN", "program": "dft", "known_error": "In our tests on 21 metals, its reflectance near 633 nm missed the measured one by 4 percentage points in the median, but by 19 to 28 in copper, TiN and AuAl₂, and in an earlier test by 38 in VN."}, "notes": ["The spectrum is that of independent particles, without local fields or spin–orbit coupling. The free electrons' damping isn't calculated, but taken as 0.1 eV. The transitions between bands are smeared by 0.1 eV, and their lifetimes, which would smooth peaks and dips, are left out.", "A reflectance is a flat surface's at normal incidence, and the colour is that of its mirror reflection in daylight. They and ε are means over polarisations. The film is free-standing and has that mean ε, and the sunlight is AM1.5G. The sphere is far smaller than the wavelength, and a value for a range is a mean over photon energy.", "r²SCAN puts the filled d bands of Cu too high, so any transitions from them begin too low, in a true metal by some tenths of an eV. r²SCAN misplaces the f levels of La, so the transitions from or to them are unreliable.", "The lowest plasmon is taken as the first energy at which ε₁ rises through zero with an ε₂ under 2, or under 5 if that zero is sharp. The strongest peak of energy loss can lie far higher. Over 8 eV ε₁ often grazes zero, so the plasmon can be many eV wide, and another zero could have counted. Its energy hasn't been tested against measurement."], "structure": {"cell": {"a": 4.241, "c": 10.108}, "sites": [["La", "2d", "1/3", "2/3", 0.2495], ["Cu", "2d", "1/3", "2/3", 0.5444], ["Cu", "2d", "1/3", "2/3", 0.9541], ["Ga", "1a", 0, 0, 0], ["Al", "1b", 0, 0, 0.5]], "relaxed_in": "r²SCAN", "starting_structure": "a calculated one from the Open Quantum Materials Database"}, "values": {"unscreened_plasma_energy_of_free_electrons_eV": 4.27, "least_unscreened_plasma_energy_over_polarisations_eV": 3.16, "polarisation_of_plasmon_and_onset": "across c", "lowest_plasmon_eV": 12.43, "interband_onset_eV": null, "reflectance_percent": {"450 nm": 47, "550 nm": 58, "633 nm": 61, "650 nm": 62}, "permittivity_at_633_nm": {"ε1": -7.7, "ε2": 14}, "interband_ε2": {"0.5 eV": 75, "0.75 eV": 41, "1 eV": 29, "1.25 eV": 25, "1.5 eV": 24, "2 eV": 14, "3 eV": 7.9, "5 eV": 6.5}, "plasmonic_quality_−ε1/ε2_at_633_nm": 0.53, "colour_CIELAB": {"L*": 81, "a*": -1, "b*": 11, "C*": 11}, "sunlight_absorbed_by_an_opaque_piece_percent": 37, "daylight_through_a_10_nm_film_percent": 35, "width_of_hyperbolic_range_eV": 0.0, "absorption_of_a_small_sphere_in_water_um2_per_um3": {"400 to 700 nm": 25, "700 to 1350 nm": 5.0}, "mean_interband_ε2_from_800_to_2500_nm": 35}, "ground_state": {"method": "r²SCAN", "program": "dft", "energy_above_hull_meV_per_atom": 38, "magnetic_order": "none"}, "notes_on_the_results": {"notes": ["The free electrons' plasma energy is 4.27 eV (4.7 across c and 3.2 along c). The plasmon is given for light polarised across c, where the crystal conducts best. That polarisation's ε₁ first rises through zero at 3.56 eV, but with an ε₂ of 5.1 that is too damped to count as a plasmon. The lowest zero that is sharp, or has little loss, is the plasmon at 12.43 eV.", "Up to 8 eV, the mean ε₂ of the transitions between bands has a local peak of 9.9 at 4.3 eV. For light polarised across c, the ε₂ of the transitions between bands is already over 1 at 0.3 eV, the lowest energy that is looked at, so no onset is given. A clear window, in which it stays under 1 just above the plasmon, is looked for only where the plasmon lies under 5 eV.", "At 633 nm, depending on the polarisation, it reflects 64% across c and 55% along c, a contrast of 9 points.", "Between 0.5 and 5 eV, a small sphere of it in water absorbs with its most prominent peak at 3.40 eV, where its cross-section for each volume is 46 μm² per μm³ and ε is −1.4 + 5.4i for the polarisation that absorbs most. By 5 eV that cross-section has risen further, to 74. The sphere's plasmon needs ε₁ near −3.5 and a small ε₂.", "From 2.52 eV to 3.52 eV, ε₁ is negative for one polarisation and positive for another, and that is the widest of several such stretches. But to count as hyperbolic it has to be larger in size than ε₂ in both, and no such range is 0.05 eV wide. Within that stretch it comes nearest at 2.91 eV, where ε is −3.0 + 7.0i across c and 3.8 + 8.7i along c."]}, "run_times": {"this_property": ["r²SCAN single point with independent-particle optics (8 atoms, 500 k-points, 128 bands, k·p interpolation between the k-points): 92 s on 4 vCPUs (AMD EPYC)."]}}